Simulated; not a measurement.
{"formula": "K2Si4O9", "space_group": "P6_3/m", "property": "refractive index and optical absorption", "method": {"name": "r²SCAN by independent particles, moved to HSE06's gap, without excitons, local fields, phonons or spin–orbit coupling", "program": "dft", "known_error": "In our tests on 54 crystals with direct gaps over 1.2 eV, it missed the refractive index measured below the gap by 3% on average, while Abbe numbers were about a quarter too high, and absorption near the edge was often only half the measured."}, "notes": ["The onsets share the error of HSE06's gap. In our tests on 19 crystals other than halides to which it gave over 6 eV, HSE06 missed the measured gap, mostly an edge of absorption, by 0.65 eV on average, and was usually too narrow.", "The remaining notes are on the crystal's structure and ground state.", "The measured crystal that matches it was made under high pressure, and may be only metastable at normal pressure.", "The gap in r²SCAN is typically 20 to 30% too narrow, by our tests."], "values": {"refractive_index_at_long_wavelengths": 1.6, "electronic_permittivity": 2.56, "refractive_index_at_589_nm": 1.61, "refractive_index_at_589_nm_by_polarisation": {"across c": 1.61, "along c": 1.62}, "birefringence_at_long_wavelengths": 0.017, "birefringence_at_589_nm": 0.018, "abbe_number": 86, "onset_of_direct_absorption_at_1_per_μm_eV": 7.92, "onset_above_band_gap_eV": 1.28, "onset_of_direct_absorption_at_10_per_μm_eV": 8.89, "direct_absorption_at_589_nm_per_μm": 0, "efficiency_of_an_ideal_solar_cell_0.5_μm_thick_by_direct_absorption_percent": 0.0}, "measured": ["Measured on K2Si4O9 (amorphous): refractive index 1.495 (at 589 nm)."], "structure": {"cell": {"a": 6.615, "c": 9.533}, "sites": [["K", "4f", "1/3", "2/3", 0.0569], ["Si", "2b", 0, 0, 0], ["Si", "6h", 0.3652, 0.1308, 0.25], ["O", "6h", 0.4907, 0.4174, 0.25], ["O", "12i", 0.0214, 0.7898, 0.6061]], "relaxed_in": "r²SCAN", "starting_structure": "a measured one from the Crystallography Open Database"}, "ground_state": {"method": "r²SCAN", "program": "dft", "energy_above_hull_meV_per_atom": 0, "magnetic_order": "none"}, "notes_on_the_results": {"notes": ["Every transition is moved up by 1.11 eV, which makes the least direct gap 6.99 eV, as in HSE06. The band gap in HSE06 is 6.64 eV, and without phonons nothing is absorbed between the two.", "The transition across r²SCAN's least direct gap, at Γ, is forbidden or nearly so: its Kane energy 2|p|²/m is under 0.01 eV. The first transition at that point whose mean Kane energy is 1 eV or more lies 0.94 eV higher.", "Direct absorption that is under 1 per μm, but can still matter in a thick piece, begins at the least direct gap of 6.99 eV.", "Some polarisation reaches 1 per μm at 7.62 eV, and at 7.93 eV all of them do, a spread of 0.32 eV. By axis, it is first reached at 7.93 eV across c and 7.62 eV along c.", "Up to 14 eV, the mean ε₂, smoothed, has peaks of 3.4 at 11.5 eV and 2.7 at 12.4 eV."]}, "run_times": {"this_property": ["HSE06 single point with band energies (30 atoms, 18 k-points, bands at 1 k-point): 26 s on 16 vCPUs (AMD EPYC).", "r²SCAN single point with independent-particle optics, 2 runs (30 atoms, 75 k-points): 25 s (1 k-point for the optics, 58 empty bands) and 15 min (87 empty bands) on 4 vCPUs (AMD EPYC).", "Together these used 67 vCPU-minutes."]}}